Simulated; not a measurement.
{"formula": "YPd3", "space_group": "Pm-3m", "property": "magnetic order and moments", "units": {"net spin moment": "μB per formula unit"}, "notes": ["The measured volume is a single paper's, mostly at room temperature, and other papers' can differ from it by 1 or 2%.", "A ground state's magnetic order is among collinear orders.", "A ground state's net spin moment is of the spins alone.", "A hybrid's magnetic order is among a few collinear orders from r²SCAN's search.", "The starting structure is a measured one from the Crystallography Open Database, with 4 atoms in the primitive cell.", "Each ground state has the lowest of a few collinear magnetic orders, which needn't be the real crystal's.", "A method without structure_from relaxed the crystal itself. Its time sums all of its runs on this crystal, with any search of magnetic orders. A method with structure_from starts from that ground state, whose runs its time leaves out, and so does one with relaxed_again_from, which then relaxes the crystal by its own method. Runs on elements and free atoms, which many crystals share, are mostly left out too. Machines differ, so like runs' times can differ severalfold. K-points are counted before symmetry."], "calculated": {"the local density approximation": [{"method": "LDA", "program": "our DFT code", "values": {"magnetic order": "none", "net spin moment": 0.0}, "volume_above_measured_percent": -3.8, "vCPU_hours": 0.04, "longest_run": "Our DFT code, LDA relaxation (4 atoms, 3,456 k-points, 5 steps): 12 s on 4 vCPUs (AMD EPYC)"}], "GGAs": [{"method": "BLYP", "program": "our DFT code", "values": {"magnetic order": "none", "net spin moment": 0.0}, "volume_above_measured_percent": 10.6, "vCPU_hours": 0.036, "longest_run": "Our DFT code, BLYP relaxation (4 atoms, 2,916 k-points, 4 steps): 7 s on 4 vCPUs (AMD EPYC)"}, {"method": "PBE", "program": "VASP 6.6.1", "values": {"magnetic order": "none", "net spin moment": 0.0}, "volume_above_measured_percent": 4.5}, {"method": "PBE", "program": "our DFT code", "values": {"magnetic order": "none", "net spin moment": 0.0}, "volume_above_measured_percent": 4.5, "vCPU_hours": 0.04, "longest_run": "Our DFT code, PBE relaxation (4 atoms, 3,456 k-points, 5 steps): 9 s on 4 vCPUs (AMD EPYC)"}, {"method": "PBEsol", "program": "our DFT code", "values": {"magnetic order": "none", "net spin moment": 0.0}, "volume_above_measured_percent": -0.8, "vCPU_hours": 0.039, "longest_run": "Our DFT code, PBEsol relaxation (4 atoms, 3,456 k-points, 5 steps): 10 s on 4 vCPUs (AMD EPYC)"}, {"method": "PBEsol", "program": "VASP 6.6.1", "values": {"magnetic order": "none", "net spin moment": 0.0}, "volume_above_measured_percent": -0.8}, {"method": "revPBE", "program": "our DFT code", "values": {"magnetic order": "none", "net spin moment": 0.0}, "volume_above_measured_percent": 6.8, "vCPU_hours": 0.038, "longest_run": "Our DFT code, revPBE relaxation (4 atoms, 2,916 k-points, 4 steps): 8 s on 4 vCPUs (AMD EPYC)"}, {"method": "RPBE", "program": "our DFT code", "values": {"magnetic order": "none", "net spin moment": 0.0}, "volume_above_measured_percent": 7.7, "vCPU_hours": 0.038, "longest_run": "Our DFT code, RPBE relaxation (4 atoms, 2,916 k-points, 4 steps): 8 s on 4 vCPUs (AMD EPYC)"}], "GGAs with dispersion forces": [{"method": "BEEF-vdW", "program": "VASP 6.6.1", "values": {"magnetic order": "none", "net spin moment": 0.0}, "volume_above_measured_percent": 7.1}, {"method": "optB86b-vdW", "program": "VASP 6.6.1", "values": {"magnetic order": "none", "net spin moment": 0.0}, "volume_above_measured_percent": 1.6}, {"method": "PBE+D3", "program": "our DFT code", "values": {"magnetic order": "none", "net spin moment": 0.0}, "volume_above_measured_percent": 0.1, "vCPU_hours": 0.039, "longest_run": "Our DFT code, PBE+D3 relaxation (4 atoms, 3,456 k-points, 5 steps): 9 s on 4 vCPUs (AMD EPYC)"}, {"method": "rev-vdW-DF2", "program": "VASP 6.6.1", "values": {"magnetic order": "none", "net spin moment": 0.0}, "volume_above_measured_percent": 2.0}, {"method": "revPBE+D3", "program": "our DFT code", "values": {"magnetic order": "none", "net spin moment": 0.0}, "volume_above_measured_percent": -1.7, "vCPU_hours": 0.041, "longest_run": "Our DFT code, revPBE+D3 relaxation (4 atoms, 3,456 k-points, 5 steps): 10 s on 4 vCPUs (AMD EPYC)"}, {"method": "rVV10", "program": "VASP 6.6.1", "values": {"magnetic order": "none", "net spin moment": 0.0}, "volume_above_measured_percent": 6.8}, {"method": "vdW-DF2", "program": "VASP 6.6.1", "values": {"magnetic order": "none", "net spin moment": 0.0}, "volume_above_measured_percent": 14.4}, {"method": "vdW-DF3-opt2", "program": "VASP 6.6.1", "values": {"magnetic order": "none", "net spin moment": 0.0}, "volume_above_measured_percent": 1.6}], "meta-GGAs": [{"method": "LAK", "program": "VASP 6.6.1", "values": {"magnetic order": "none", "net spin moment": 0.0}, "volume_above_measured_percent": 9.7}, {"method": "MS2", "program": "VASP 6.6.1", "values": {"magnetic order": "none", "net spin moment": 0.0}, "volume_above_measured_percent": 0.5}, {"method": "revTPSS", "program": "VASP 6.6.1", "values": {"magnetic order": "none", "net spin moment": 0.0}, "volume_above_measured_percent": -0.2}, {"method": "r²SCAN", "program": "our DFT code", "values": {"magnetic order": "none", "net spin moment": 0.0}, "volume_above_measured_percent": 2.0, "vCPU_hours": 0.047, "longest_run": "Our DFT code, r²SCAN relaxation (4 atoms, 3,456 k-points, 5 steps): 13 s on 4 vCPUs (AMD EPYC)"}, {"method": "r²SCAN", "program": "VASP 6.6.1", "values": {"magnetic order": "none", "net spin moment": 0.0}, "volume_above_measured_percent": 2.2}, {"method": "r²SCAN", "program": "ABINIT 10.8.3", "values": {"magnetic order": "none", "net spin moment": 0.0}, "volume_above_measured_percent": 2.6}, {"method": "r²SCAN+D3", "program": "our DFT code", "values": {"magnetic order": "none", "net spin moment": 0.0}, "volume_above_measured_percent": 0.1, "vCPU_hours": 0.043, "longest_run": "Our DFT code, r²SCAN+D3 relaxation (4 atoms, 3,456 k-points, 4 steps): 9 s on 4 vCPUs (AMD EPYC)"}, {"method": "r²SCAN+D4", "program": "our DFT code", "values": {"magnetic order": "none", "net spin moment": 0.0}, "volume_above_measured_percent": 1.1, "vCPU_hours": 0.042, "longest_run": "Our DFT code, r²SCAN+D4 relaxation (4 atoms, 3,456 k-points, 4 steps): 9 s on 4 vCPUs (AMD EPYC)"}, {"method": "r²SCAN+rVV10", "program": "our DFT code", "values": {"magnetic order": "none", "net spin moment": 0.0}, "volume_above_measured_percent": 0.6, "vCPU_hours": 0.069, "longest_run": "Our DFT code, r²SCAN+rVV10 relaxation (4 atoms, 3,456 k-points, 4 steps): 8 s on 16 vCPUs (Intel Xeon)"}, {"method": "SCAN", "program": "VASP 6.6.1", "values": {"magnetic order": "none", "net spin moment": 0.0}, "volume_above_measured_percent": 0.9}], "hybrid functionals": [{"method": "B3LYP", "program": "our DFT code", "values": {"magnetic order": "none", "net spin moment": 0.0}, "volume_above_measured_percent": 7.5, "vCPU_hours": 2.9, "longest_run": "Our DFT code, B3LYP single point (4 atoms, 500 k-points, spin-polarised): 5.9 min on 16 vCPUs (Intel Xeon)"}, {"method": "HSE06", "program": "our DFT code", "values": {"magnetic order": "none", "net spin moment": 0.0}, "volume_above_measured_percent": 2.1, "vCPU_hours": 1.2, "longest_run": "Our DFT code, HSE06 relaxation (4 atoms, 500 k-points, 4 steps): 2.0 min on 16 vCPUs (Intel Xeon)"}, {"method": "HSE06", "program": "VASP 6.6.1", "qualified_as": {"magnetic order": "with moments that are too faint to trust"}, "values": {"magnetic order": "ferromagnetic", "net spin moment": 0.29}, "volume_above_measured_percent": 2.4}, {"method": "HSE06+D3", "program": "our DFT code", "values": {"magnetic order": "none", "net spin moment": 0.0}, "volume_above_measured_percent": -3.6, "vCPU_hours": 0.93, "longest_run": "Our DFT code, HSE06+D3 relaxation (4 atoms, 500 k-points, 5 steps): 90 s on 16 vCPUs (Intel Xeon)"}, {"method": "HSEsol", "program": "our DFT code", "values": {"magnetic order": "none", "net spin moment": 0.0}, "volume_above_measured_percent": -1.3, "vCPU_hours": 1.1, "longest_run": "Our DFT code, HSEsol relaxation (4 atoms, 500 k-points, 5 steps): 93 s on 16 vCPUs (Intel Xeon)"}, {"method": "PBE0", "program": "our DFT code", "values": {"magnetic order": "none", "net spin moment": 0.0}, "volume_above_measured_percent": 2.2, "vCPU_hours": 2.1, "longest_run": "Our DFT code, PBE0 single point (4 atoms, 500 k-points, spin-polarised): 2.7 min on 16 vCPUs (Intel Xeon)"}, {"method": "r²SCAN0", "program": "our DFT code", "values": {"magnetic order": "none", "net spin moment": 0.0}, "volume_above_measured_percent": 0.9, "vCPU_hours": 0.86, "longest_run": "Our DFT code, r²SCAN0 single point (4 atoms, 500 k-points, spin-polarised): 61 s on 16 vCPUs (Intel Xeon)"}, {"method": "r²SCANh", "program": "our DFT code", "values": {"magnetic order": "none", "net spin moment": 0.0}, "volume_above_measured_percent": 1.5, "vCPU_hours": 1.3, "longest_run": "Our DFT code, r²SCANh relaxation (4 atoms, 500 k-points, 4 steps): 2.4 min on 16 vCPUs (Intel Xeon)"}]}, "without_a_value": [{"methods": ["AM05 in VASP"], "why": "Our set-up doesn't run it."}, {"methods": ["optB88-vdW in VASP"], "why": "Our set-up doesn't run it."}, {"methods": ["vdW-DF-cx in VASP"], "why": "It gave no result. The electrons did not reach self-consistency."}, {"methods": ["r²SCAN-L in VASP"], "why": "Our set-up doesn't run it."}, {"methods": ["OFR2 in VASP"], "why": "Our set-up doesn't run it."}]}